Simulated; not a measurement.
{"formula": "La6InGa", "space_group": "P4/mmm", "property": "electric field gradients and quadrupole couplings", "method": {"name": "r²SCAN", "program": "dft", "known_error": "In our tests on 74 crystals, none a known magnet or with a U, 83 quadrupole couplings lay typically 10% from the measured ones, but small ones can be far off, and in four salts with nearly degenerate d orbitals Fe's Mössbauer splittings were mostly 1.6 to 3 times too large."}, "notes": ["The gradients are for atoms at rest. Vzz is the tensor's principal value of largest size. A coupling is the size of eQVzz/h, for the isotope's tabulated quadrupole moment Q (Stone, IAEA, INDC(NDS)-0833, 2021). A site's number counts its element's sites in the structure's order.", "Spin–orbit coupling is left out, which can move the gradients at and beside In. In our tests it moved some heavy elements' by next to nothing, and Bi's in Bi₂Se₃ by over half.", "At La1, La2, La3 and In, a coarser mesh of k-points may change the gradient by up to a quarter, or by 0.04 × 10²¹ V/m² where it is small.", "The gradients are those of the magnetic state, whose order, uneven filling of the orbitals or slight distortion can give a site a gradient or an asymmetry that the structure's symmetry forbids. Where it makes a site's atoms differ, the largest is given. An NQR line leaves out the hyperfine field of that order, which would split it."], "caution": "The crystal's structure or ground state is in some doubt; see the notes after the results.", "values": {"sites": {"La1": {"Vzz_1e21_V_per_m2": 16.4, "asymmetry": 0.0, "isotope": "139La", "quadrupole_coupling_size_MHz": 81.7, "highest_NQR_line_MHz": 17.5}, "La2": {"Vzz_1e21_V_per_m2": 14.6, "asymmetry": 0.0, "isotope": "139La", "quadrupole_coupling_size_MHz": 72.6, "highest_NQR_line_MHz": 15.6}, "La3": {"Vzz_1e21_V_per_m2": 15.9, "asymmetry": 0.0, "isotope": "139La", "quadrupole_coupling_size_MHz": 79.0, "highest_NQR_line_MHz": 16.9}, "In": {"Vzz_1e21_V_per_m2": 0.75, "asymmetry": 0.0, "isotope": "115In", "quadrupole_coupling_size_MHz": 14.1, "highest_NQR_line_MHz": 2.35}, "Ga": {"Vzz_1e21_V_per_m2": -0.56, "asymmetry": 0.0, "Vzz_axis": "along c", "isotope": "69Ga", "quadrupole_coupling_size_MHz": 2.32, "highest_NQR_line_MHz": 1.16}}}, "structure": {"cell": {"a": 5.012, "c": 10.008}, "sites": [["La", "1a", 0, 0, 0], ["La", "1b", 0, 0, 0.5], ["La", "4i", 0, 0.5, 0.2574], ["In", "1c", 0.5, 0.5, 0], ["Ga", "1d", 0.5, 0.5, 0.5]], "relaxed_in": "r²SCAN", "starting_structure": "a calculated one from the Alexandria database"}, "ground_state": {"method": "r²SCAN", "program": "dft", "energy_above_hull_meV_per_atom": 41, "magnetic_order": "ferromagnetic", "kind_of_order_is_decided_in_this_method": false}, "notes_on_the_results": {"notes": ["By Löwdin's projections, Ga's p orbital along the axis of Vzz holds 0.78 electrons, and the two across it 0.77 each on average. These counts move charge from anions to cations, so they compare only between sites with like neighbours, and to about 0.03 electron. In our tests an imbalance of under 0.2 electron followed the gradient poorly.", "The remaining notes are on the crystal's structure and ground state.", "The magnetic order is undecided, since the lowest states are too close to rank with confidence. DFT often gives a metal weak moments that the real one lacks, so this one's may not be real."]}, "run_times": {"this_property": ["r²SCAN single point with electric field gradients, 2 runs (8 atoms, spin-polarised): 33 s (810 k-points) and 66 s (1,536 k-points) on 16 vCPUs (AMD EPYC).", "r²SCAN single point (8 atoms, 384 k-points, spin-polarised): 87 s on 4 vCPUs (AMD EPYC).", "Together these used 32 vCPU-minutes."]}}